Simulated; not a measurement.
{"formula": "KCuThSeS2", "space_group": "Cmcm", "property": "Bader charges", "method": {"name": "r²SCAN+rVV10, with Bader's analysis of the density", "program": "our DFT code", "known_error": "In our tests on over 100 crystals, our DFT code's and VASP's mean charges of an element differed by 0.01 e in the median, and by about 0.3 e at most, in perchlorates, where our DFT code's match a calculation with all the electrons."}, "notes": ["A Bader charge is not an oxidation state: in a salt it's usually smaller, and in an alloy it also counts how the atoms share the space.", "Our own script averages the atoms' charges, and gives any maximum of the density on a bond between two like atoms of a non-metal or metalloid to those atoms.", "The values leave out spin–orbit coupling.", "The remaining notes are on the crystal's structure and ground state.", "r²SCAN+rVV10 puts Cu's and Ag's filled d levels too high, so such a compound's gap is typically 0.6 to 1.1 eV too narrow, and can close."], "values": {"mean_charges_e": {"K": 0.83, "Cu": 0.36, "Th": 2.29, "Se": -1.09, "S": -1.19}, "mean_basin_volumes_Å3": {"K": 21.3, "Cu": 14.2, "Th": 20.8, "Se": 32.8, "S": 32.9}}, "structure": {"cell": {"a": 4.097, "b": 14.015, "c": 10.794}, "sites": [["K", "4c", 0, 0.2436, 0.25], ["Cu", "4c", 0, 0.5289, 0.25], ["Th", "4a", 0, 0, 0], ["Se", "4c", 0, 0.9236, 0.25], ["S", "8f", 0, 0.378, 0.5738]], "relaxed_in": "r²SCAN+rVV10", "starting_structure": "a calculated one from the Open Quantum Materials Database"}, "ground_state": {"method": "r²SCAN+rVV10", "program": "our DFT code", "energy_above_hull_meV_per_atom": 5, "magnetic_order": "none"}, "run_times": {"this_property": ["Our DFT code, r²SCAN+rVV10 single point with Bader charges (12 atoms, 144 k-points): 40 s on 4 vCPUs (Intel Xeon)."]}}